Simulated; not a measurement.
{"formula": "CrCo2Pt9", "space_group": "P4/mmm", "property": "magnetic moments under pressure", "method": {"name": "r²SCAN, from cells of slightly less and more volume with the shape and atoms relaxed, at 0 K", "program": "dft", "known_error": "In our tests of r²SCAN on three strongly magnetic metals, the net moment's fall with pressure was within 12% of the measured one in two of them, but three times too small in YFe₂, and in 29 crystals whose d ln m/d ln V was 1 or more, another meta-GGA found no magnetic order in half, and typically differed by a factor of two in the rest."}, "notes": ["The values leave out spin–orbit coupling.", "The remaining notes are on the crystal's structure and ground state.", "r²SCAN puts the magnetic metals Cr, Fe and Co too low in energy beside many of their compounds, so one that has been made can seem unstable, most of all where that element is among its competing phases.", "r²SCAN can give a metal moments that are too large, or that the real one lacks, and can choose the wrong order."], "caution": "Some of these results are doubtful; see the notes after them.", "structure": {"cell": {"a": 3.881, "c": 11.627}, "sites": [["Cr", "1a", 0, 0, 0], ["Co", "2g", 0, 0, 0.3344], ["Pt", "1c", 0.5, 0.5, 0], ["Pt", "2e", 0, 0.5, 0.5], ["Pt", "2h", 0.5, 0.5, 0.3347], ["Pt", "4i", 0, 0.5, 0.169]], "relaxed_in": "r²SCAN", "starting_structure": "a calculated one from the Alexandria database"}, "values": {"log_moment_slope_with_log_volume": 0.7, "hydrostatic_bulk_modulus_GPa": 239}, "ground_state": {"method": "r²SCAN", "program": "dft", "energy_above_hull_meV_per_atom": 3, "magnetic_order": "antiferromagnetic"}, "notes_on_the_results": {"notes": ["With 2% less and more volume (steps of 0.02 in ln V), and the shape and atoms relaxed, in the same magnetic order, the pressure changes by +5.03 and −4.52 GPa, which is a bulk modulus of 239 GPa. Each 1% of volume changes a by 0.33% and c by 0.34%.", "The integral of the spin density's size, which is 0.81 μB per atom, changes by −1.42% when squeezed and by +1.40% when stretched, so d ln m/d ln V is 0.70.", "Its elastic constants didn't settle whether the structure is mechanically stable, and these results are for it with its symmetry kept."]}, "run_times": {"this_property": ["r²SCAN relaxation in a fixed cell, 5 runs (24 atoms, 324 k-points, spin-polarised): from 82 s (1 step) to 2.2 min (3 steps) on 16 vCPUs (Intel Xeon), summing to 8.7 min."]}}